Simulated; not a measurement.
{"formula": "Ca3SiO5", "space_group": "R3m", "property": "spin–orbit splittings at the band edges", "method": {"name": "r²SCAN with spin–orbit coupling", "program": "dft", "known_error": "In our tests on 11 semiconductors with no atom heavier than tellurium, r²SCAN's split-off energies were typically 5% under the measured ones (in Carrier and Wei, arXiv:cond-mat/0403409), while its gaps are usually too narrow, and its spin splittings have had only one test against measurement (Sakano et al., arXiv:1205.3005)."}, "notes": ["The bands, and so the gap, were made self-consistent with spin–orbit coupling, with no atom moved.", "The remaining notes are on the crystal's structure and ground state.", "The gap in r²SCAN is typically 20 to 30% too narrow, by our tests."], "values": {"r²SCAN_gap_without_the_coupling_eV": 3.82, "r²SCAN_gap_with_the_coupling_eV": 3.82, "valence_top_at": "Γ", "conduction_bottom_at": "Γ", "valence_spin_splitting_meV": 0, "valence_spin_splitting_coefficient_α_eV_Å": "under 0.05", "conduction_spin_splitting_meV": 0, "conduction_spin_splitting_coefficient_α_eV_Å": "under 0.05"}, "structure": {"cell": {"a": 7.119, "c": 25.142}, "sites": [["Ca", "9b", 0.1504, 0.8496, 0], ["Ca", "9b", 0.1663, 0.8337, 0.7769], ["Ca", "9b", 0.1829, 0.8171, 0.5547], ["Si", "3a", 0, 0, 0.2239], ["Si", "3a", 0, 0, 0.4379], ["Si", "3a", 0, 0, 0.6587], ["O", "3a", 0, 0, 0.059], ["O", "3a", 0, 0, 0.1595], ["O", "3a", 0, 0, 0.3721], ["O", "3a", 0, 0, 0.5928], ["O", "3a", 0, 0, 0.8294], ["O", "3a", 0, 0, 0.945], ["O", "9b", 0.1239, 0.8761, 0.6816], ["O", "9b", 0.125, 0.875, 0.4599], ["O", "9b", 0.208, 0.792, 0.9109]], "relaxed_in": "r²SCAN", "starting_structure": "a calculated one from the Materials Project"}, "ground_state": {"method": "r²SCAN", "program": "dft", "energy_above_hull_meV_per_atom": 52, "magnetic_order": "none"}, "notes_on_the_results": {"notes": ["Without the coupling, neither edge is a threefold level that lies clear of the other bands, so no split-off energy is given.", "Spins at the valence edge: the band's two branches lie within 1 meV of each other. Near Γ they have no splitting that is linear in k, or one with a coefficient under 0.05 eV Å.", "Spins at the conduction edge: the band's two branches lie within 1 meV of each other. Near Γ they have no splitting that is linear in k, or one with a coefficient under 0.05 eV Å.", "The remaining notes are on the crystal's structure and ground state.", "Another structure of this formula, one from the Materials Project in space group P-1, lies 36 meV per atom below the crystal."]}, "run_times": {"this_property": ["r²SCAN+SOC single point with band energies (27 atoms, 25 k-points, with a search for the band edges): 5.8 min on 16 vCPUs (AMD EPYC)."]}}